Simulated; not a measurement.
{"formula": "Li2MoO4", "space_group": "R-3", "property": "the electronic and static permittivities, Born charges and optical vibrations at Γ", "method": {"name": "the dielectric response, starting from the crystal as relaxed in BLYP", "program": "our DFT code", "run_in": "BLYP", "as_run": ["Our DFT code calculated the response to a field and the vibrations at Γ by perturbation theory in BLYP, for the relaxed crystal."], "by_quantity": ["birefringence: BLYP, of the electrons alone, at long wavelengths; in size", "refractive index: BLYP, of the electrons alone, at long wavelengths"], "in_general": "Perturbation theory gives the electronic permittivity and, except in most magnets, the Born charges. Where it can't take the ground state's functional, another stands in. Harmonic vibrations give the ions' part. Against measurements, r²SCAN's electronic permittivity was typically 5% off (HSE06's 2%), at worst 31% high or 66% low, and the top frequency 3%. Across 120 crystals, r²SCAN's static permittivity was typically 4% off below 20, and 21% above. Our DFT code gives the electrons' response and force constants. A repeat uses VASP. Our own scripts take slopes where runs give only forces or Berry phases, impose symmetry and sum rules, find the modes, and apply Gonze and Lee's formulas."}, "notes": ["Our DFT code calculated the response to a field and the vibrations at Γ by perturbation theory in BLYP, for the relaxed crystal."], "structure": {"cell": {"a": 14.619, "c": 9.742}, "sites": [["Li", "18f", 0.0162, 0.21, 0.4143], ["Li", "18f", 0.0183, 0.2119, 0.0849], ["Mo", "18f", 0.015, 0.211, 0.7499], ["O", "18f", 0.0008, 0.3256, 0.7488], ["O", "18f", 0.0828, 0.2092, 0.5976], ["O", "18f", 0.0837, 0.2105, 0.9021], ["O", "18f", 0.0965, 0.2107, 0.2493]], "relaxed_in": "BLYP", "starting_structure": "a measured one from the Crystallography Open Database"}, "values": {"electronic_permittivity": 2.79, "static_permittivity": 5.5, "refractive_index": 1.67, "birefringence": 0.007, "lowest_optical_vibration_at_Γ_in_cm⁻¹": 61, "highest_vibration_at_Γ_without_the_longitudinal_shift_in_cm⁻¹": 875, "highest_vibration_at_Γ_with_the_longitudinal_shift_in_cm⁻¹": 886}, "notes_on_the_results": {"notes": ["Electronic permittivity ε∞, with the ions held: 2.78 in the plane of a and b and 2.81 along c, with a mean of 2.79. Well below the gap and above the vibrations, the mean gives a refractive index of 1.670, and the birefringence is 0.007, with the higher index for a field along c.", "Born charges in e, as means over directions, with their range over an element's sites: Li +1.18 to +1.19, Mo +3.40, O −1.46 to −1.42.", "Static permittivity, with the ions free and the cell held: 5.40 in the plane of a and b and 5.83 along c, with a mean of 5.54. Of the 2.75 that the ions add to the mean, 0.59 comes from the vibration at 388 cm⁻¹ (kinetic energy 63% Li and 36% O), 0.34 from that at 793 cm⁻¹ (79% O and 20% Mo) and 0.26 from that at 313 cm⁻¹ (67% O and 31% Li). The lowest vibration that adds 0.1 or more is at 300 cm⁻¹ (69% O and 24% Li), and adds 0.16. The polar vibrations' mean frequency, weighted by what each adds and taken over inverse squares, is 391 cm⁻¹. That leaves out those under 273 cm⁻¹, which together add only 0.10.", "Optical vibrations at Γ, without the longitudinal shift, run from 61 to 875 cm⁻¹, and number 123. The lowest one's kinetic energy is 51% Mo and 45% O, and the highest one's 98% O. With the field that a long polar wave brings, the highest frequency in any direction is 886 cm⁻¹, and that vibration's kinetic energy is 80% O and 17% Mo."]}, "run_times": {"this_calculation": ["Our DFT code, BLYP DFPT Γ-point phonons, permittivity and Born charges with their ground state (42 atoms, 3×3×3 k-mesh, 3×3×3 k-mesh for the density and further k-points of its own for the field's response): 2.1 min on 16 vCPUs (Intel Xeon)."]}}